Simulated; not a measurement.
{"formula": "C13H22N2O", "space_group": "P-1", "property": "electric field gradients and quadrupole couplings", "method": {"name": "r²SCAN+rVV10", "program": "dft", "known_error": "In our tests on 74 crystals, 83 quadrupole couplings of various elements lay typically 10% from the measured ones, and within 25% four times in five, though small ones can be far off."}, "notes": ["The gradients are for atoms at rest. Vzz is the tensor's principal value of largest size. A coupling is the size of eQVzz/h, for the isotope's tabulated quadrupole moment Q (Stone, IAEA, INDC(NDS)-0833, 2021). A site's number counts its element's sites in the structure's order.", "Our tests had no ²H, and no ¹⁴N in a molecule. Where water or a CH₃, NH₃ or NH₄ group turns, a measured coupling is an average, and can be far smaller.", "The remaining notes are on the crystal's structure and ground state.", "In a crystal of molecules, the gap in r²SCAN+rVV10 was typically 35 to 45% narrower than by G₀W₀ in our tests."], "caution": "Some of these results are doubtful; see the notes after them.", "structure": {"cell": {"a": 5.588, "b": 9.941, "c": 10.511, "alpha": 86.77, "beta": 81.09, "gamma": 87.66}, "sites": [["C", "2i", 0.0271, 0.1619, 0.2293], ["C", "2i", 0.0864, 0.7215, 0.9732], ["C", "2i", 0.0894, 0.7121, 0.8285], ["C", "2i", 0.1692, 0.2544, 0.9552], ["C", "2i", 0.2523, 0.3144, 0.5188], ["C", "2i", 0.2857, 0.1401, 0.1599], ["C", "2i", 0.2871, 0.1298, 0.0156], ["C", "2i", 0.2858, 0.4017, 0.6296], ["C", "2i", 0.3667, 0.3199, 0.7439], ["C", "2i", 0.4069, 0.7679, 0.3036], ["C", "2i", 0.4365, 0.4113, 0.8431], ["C", "2i", 0.4793, 0.2278, 0.4764], ["C", "2i", 0.4489, 0.8579, 0.4098], ["H", "2i", -0.0103, 0.6237, 0.8115], ["H", "2i", 0.0267, 0.1715, 0.3326], ["H", "2i", 0.0095, 0.2814, 0.795], ["H", "2i", 0.0792, 0.9265, 0.7805], ["H", "2i", 0.0995, 0.2481, 0.5493], ["H", "2i", 0.1647, 0.6298, 0.0149], ["H", "2i", 0.1186, 0.4594, 0.6628], ["H", "2i", 0.1953, 0.8061, 0.9904], ["H", "2i", 0.1849, 0.0427, -0.0019], ["H", "2i", 0.2063, 0.3789, 0.4375], ["H", "2i", 0.2753, 0.6953, 0.7813], ["H", "2i", 0.2616, 0.6986, 0.3407], ["H", "2i", 0.3724, 0.0497, 0.1991], ["H", "2i", 0.285, 0.9195, 0.4399], ["H", "2i", 0.3498, 0.4129, 0.0422], ["H", "2i", 0.394, 0.2251, 0.1763], ["H", "2i", 0.3495, 0.8273, 0.2222], ["H", "2i", 0.4257, 0.475, 0.5965], ["H", "2i", 0.4066, 0.0726, 0.628], ["H", "2i", 0.4505, 0.1644, 0.3988], ["H", "2i", 0.371, 0.7065, 0.563], ["H", "2i", 0.4708, 0.1149, 0.9645], ["O", "2i", 0.4136, 0.4987, 0.1803], ["N", "2i", 0.1686, 0.2402, 0.8166], ["N", "2i", 0.3168, 0.3729, 0.9585]], "relaxed_in": "r²SCAN+rVV10", "starting_structure": "a measured one from the Crystallography Open Database"}, "values": {"sites": {"C1": {"Vzz_1e21_V_per_m2": -0.41, "asymmetry": 0.29}, "C2": {"Vzz_1e21_V_per_m2": 0.53, "asymmetry": 0.95}, "C3": {"Vzz_1e21_V_per_m2": -0.68, "asymmetry": 0.89}, "C4": {"Vzz_1e21_V_per_m2": 2.82, "asymmetry": 0.81}, "C5": {"Vzz_1e21_V_per_m2": -0.46, "asymmetry": 0.86}, "C6": {"Vzz_1e21_V_per_m2": -0.44, "asymmetry": 0.86}, "C7": {"Vzz_1e21_V_per_m2": 0.37, "asymmetry": 0.85}, "C8": {"Vzz_1e21_V_per_m2": 0.71, "asymmetry": 0.76}, "C9": {"Vzz_1e21_V_per_m2": 2.0, "asymmetry": 0.14}, "C10": {"Vzz_1e21_V_per_m2": 0.54, "asymmetry": 0.57}, "C11": {"Vzz_1e21_V_per_m2": 3.8, "asymmetry": 0.5}, "C12": {"Vzz_1e21_V_per_m2": -0.41, "asymmetry": 0.4}, "C13": {"Vzz_1e21_V_per_m2": -0.42, "asymmetry": 0.86}, "H1": {"Vzz_1e21_V_per_m2": 2.67, "asymmetry": 0.01, "isotope": "2H", "quadrupole_coupling_size_MHz": 0.184, "highest_NQR_line_MHz": 0.139}, "H2": {"Vzz_1e21_V_per_m2": 2.77, "asymmetry": 0.02, "isotope": "2H", "quadrupole_coupling_size_MHz": 0.191, "highest_NQR_line_MHz": 0.144}, "H3": {"Vzz_1e21_V_per_m2": 3.59, "asymmetry": 0.18, "isotope": "2H", "quadrupole_coupling_size_MHz": 0.248, "highest_NQR_line_MHz": 0.197}, "H4": {"Vzz_1e21_V_per_m2": 2.65, "asymmetry": 0.01, "isotope": "2H", "quadrupole_coupling_size_MHz": 0.183, "highest_NQR_line_MHz": 0.138}, "H5": {"Vzz_1e21_V_per_m2": 2.72, "asymmetry": 0.03, "isotope": "2H", "quadrupole_coupling_size_MHz": 0.188, "highest_NQR_line_MHz": 0.142}, "H6": {"Vzz_1e21_V_per_m2": 2.71, "asymmetry": 0.03, "isotope": "2H", "quadrupole_coupling_size_MHz": 0.187, "highest_NQR_line_MHz": 0.142}, "H7": {"Vzz_1e21_V_per_m2": 2.69, "asymmetry": 0.03, "isotope": "2H", "quadrupole_coupling_size_MHz": 0.186, "highest_NQR_line_MHz": 0.141}, "H8": {"Vzz_1e21_V_per_m2": 2.73, "asymmetry": 0.01, "isotope": "2H", "quadrupole_coupling_size_MHz": 0.189, "highest_NQR_line_MHz": 0.142}, "H9": {"Vzz_1e21_V_per_m2": 2.74, "asymmetry": 0.02, "isotope": "2H", "quadrupole_coupling_size_MHz": 0.189, "highest_NQR_line_MHz": 0.143}, "H10": {"Vzz_1e21_V_per_m2": 2.71, "asymmetry": 0.02, "isotope": "2H", "quadrupole_coupling_size_MHz": 0.187, "highest_NQR_line_MHz": 0.141}, "H11": {"Vzz_1e21_V_per_m2": 2.77, "asymmetry": 0.02, "isotope": "2H", "quadrupole_coupling_size_MHz": 0.191, "highest_NQR_line_MHz": 0.144}, "H12": {"Vzz_1e21_V_per_m2": 2.69, "asymmetry": 0.0, "isotope": "2H", "quadrupole_coupling_size_MHz": 0.186, "highest_NQR_line_MHz": 0.14}, "H13": {"Vzz_1e21_V_per_m2": 2.77, "asymmetry": 0.02, "isotope": "2H", "quadrupole_coupling_size_MHz": 0.191, "highest_NQR_line_MHz": 0.144}, "H14": {"Vzz_1e21_V_per_m2": 2.75, "asymmetry": 0.02, "isotope": "2H", "quadrupole_coupling_size_MHz": 0.19, "highest_NQR_line_MHz": 0.143}, "H15": {"Vzz_1e21_V_per_m2": 2.72, "asymmetry": 0.19, "isotope": "2H", "quadrupole_coupling_size_MHz": 0.188, "highest_NQR_line_MHz": 0.15}, "H16": {"Vzz_1e21_V_per_m2": 2.69, "asymmetry": 0.01, "isotope": "2H", "quadrupole_coupling_size_MHz": 0.186, "highest_NQR_line_MHz": 0.14}, "H17": {"Vzz_1e21_V_per_m2": 2.76, "asymmetry": 0.02, "isotope": "2H", "quadrupole_coupling_size_MHz": 0.19, "highest_NQR_line_MHz": 0.144}, "H18": {"Vzz_1e21_V_per_m2": 2.72, "asymmetry": 0.02, "isotope": "2H", "quadrupole_coupling_size_MHz": 0.188, "highest_NQR_line_MHz": 0.142}, "H19": {"Vzz_1e21_V_per_m2": 2.71, "asymmetry": 0.02, "isotope": "2H", "quadrupole_coupling_size_MHz": 0.187, "highest_NQR_line_MHz": 0.141}, "H20": {"Vzz_1e21_V_per_m2": 2.77, "asymmetry": 0.01, "isotope": "2H", "quadrupole_coupling_size_MHz": 0.192, "highest_NQR_line_MHz": 0.145}, "H21": {"Vzz_1e21_V_per_m2": 2.71, "asymmetry": 0.01, "isotope": "2H", "quadrupole_coupling_size_MHz": 0.187, "highest_NQR_line_MHz": 0.141}, "H22": {"Vzz_1e21_V_per_m2": 2.81, "asymmetry": 0.02, "isotope": "2H", "quadrupole_coupling_size_MHz": 0.194, "highest_NQR_line_MHz": 0.147}, "O": {"Vzz_1e21_V_per_m2": -12.8, "asymmetry": 0.55, "isotope": "17O", "quadrupole_coupling_size_MHz": 7.91, "highest_NQR_line_MHz": 2.25}, "N1": {"Vzz_1e21_V_per_m2": -10.6, "asymmetry": 0.15, "Vzz_axis": "at 68° to the line to its nearest atom, an H", "isotope": "14N", "quadrupole_coupling_size_MHz": 5.24, "highest_NQR_line_MHz": 4.14}, "N2": {"Vzz_1e21_V_per_m2": -6.32, "asymmetry": 0.29, "Vzz_axis": "at 86° to the line to its nearest atom, an H", "isotope": "14N", "quadrupole_coupling_size_MHz": 3.12, "highest_NQR_line_MHz": 2.57}}}, "ground_state": {"method": "r²SCAN+rVV10", "program": "dft", "energy_above_hull_meV_per_atom": 78, "magnetic_order": "none"}, "notes_on_the_results": {"notes": ["By Löwdin's projections, N1's p orbital along the axis of Vzz holds 1.74 electrons, and the two across it 1.18 each on average; N2's p orbital along the axis of Vzz holds 1.58 electrons, and the two across it 1.25 each on average. These counts move charge from anions to cations, so they compare only between sites with like neighbours, and to about 0.03 electron. In our tests such counts followed large changes of a gradient, but not always those of about 10%.", "Where the asymmetry is near 1, Vzz's sign and axis say little.", "The remaining notes are on the crystal's structure and ground state.", "Its volume ends 8% smaller than in the measured structure from which it began. The calculation leaves out thermal and zero-point expansion."]}, "run_times": {"this_property": ["r²SCAN+rVV10 single point with electric field gradients (76 atoms, 72 k-points): 28 s on 16 vCPUs (Intel Xeon).", "r²SCAN+rVV10 single point (76 atoms, 72 k-points): 49 s on 16 vCPUs (Intel Xeon).", "Together these used 21 vCPU-minutes."]}}